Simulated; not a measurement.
{"formula": "HfZrCo", "space_group": "Ima2", "property": "altermagnetism and spin splitting", "method": {"name": "r²SCAN", "program": "dft", "known_error": "Its classing of a given order agreed with a second analysis for all 137 antiferromagnets in our tests, so it is as sure as the calculated order and structure."}, "notes": ["The values leave out spin–orbit coupling.", "The remaining notes are on the crystal's structure and ground state.", "r²SCAN puts the magnetic metals Cr, Fe and Co too low in energy beside many of their compounds, so one that has been made can seem unstable, most of all where that element is among its competing phases.", "r²SCAN can give a metal moments that are too large, or that the real one lacks, and can choose the wrong order."], "values": {"is_altermagnet": false, "largest_spin_moment_within_a_sphere_μB": 0.8, "best_other_order_less_best_altermagnet_meV_per_magnetic_atom": -22}, "structure": {"cell": {"a": 5.568, "b": 6.287, "c": 6.266}, "sites": [["Hf", "4b", 0.25, 0.1759, 0], ["Zr", "4b", 0.25, 0.6753, 0.1488], ["Co", "4a", 0, 0, 0.3221]], "relaxed_in": "r²SCAN", "starting_structure": "a calculated one from the Open Quantum Materials Database"}, "ground_state": {"method": "r²SCAN", "program": "dft", "energy_above_hull_meV_per_atom": 90, "magnetic_order": "antiferromagnetic"}, "notes_on_the_results": {"notes": ["In the calculated order, spins are opposed in all of the Co–Co pairs at 2.78 Å. The real crystal's pattern can be another.", "It isn't an altermagnet, since a translation takes one spin's atoms to the other's, which makes the two spins' bands the same at every k-point. Of the orders that were searched, the best altermagnet lies 22 meV per Co higher. That compares the best order of each sort on the structure and k-points of the search's rougher runs, and so leaves out what each gains by relaxing."]}}